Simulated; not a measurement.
{"formula": "Ca3La2UP6", "space_group": "C2/m", "property": "Bader charges", "method": {"name": "r²SCAN+rVV10, with Bader's analysis of the density", "program": "our DFT code", "known_error": "In our tests on over 100 crystals, our DFT code's and VASP's mean charges of an element differed by 0.01 e in the median, and by about 0.3 e at most, in perchlorates, where our DFT code's match a calculation with all the electrons."}, "notes": ["Sites are numbered by element in the order of the structure's list, and are given only where an element's atoms differ by 0.05 e or more.", "A Bader charge is not an oxidation state: in a salt it's usually smaller, and in an alloy it also counts how the atoms share the space.", "Our own script averages the atoms' charges, and gives any maximum of the density on a bond between two like atoms of a non-metal or metalloid to those atoms.", "The values leave out spin–orbit coupling."], "caution": "The crystal's structure or ground state is in some doubt; see the notes after the results.", "values": {"mean_charges_e": {"Ca": 1.45, "La": 1.7, "U": 1.84, "P": -1.6}, "charges_of_unlike_sites_e": {"P1": -1.56, "P2": -1.62}, "mean_basin_volumes_Å3": {"Ca": 14.2, "La": 21.7, "U": 19.4, "P": 32.6}}, "structure": {"cell": {"a": 7.234, "b": 12.512, "c": 7.079, "beta": 110.09}, "sites": [["Ca", "2a", 0, 0, 0], ["Ca", "4g", 0, 0.3302, 0], ["La", "4h", 0, 0.1664, 0.5], ["U", "2d", 0, 0.5, 0.5], ["P", "4i", 0.2739, 0, 0.7311], ["P", "8j", 0.2321, 0.3466, 0.7368]], "relaxed_in": "r²SCAN+rVV10", "starting_structure": "a calculated one from the Alexandria database"}, "ground_state": {"method": "r²SCAN+rVV10", "program": "our DFT code", "energy_above_hull_meV_per_atom": 51, "magnetic_order": "none"}, "notes_on_the_results": {"notes": ["The remaining notes are on the crystal's structure and ground state.", "At its size, the gap in r²SCAN+rVV10 is typically 20 to 40% too narrow, by our tests, and can be under half the real one."]}, "run_times": {"this_property": ["Our DFT code, r²SCAN+rVV10 single point with Bader charges (12 atoms, 150 k-points): 30 s on 16 vCPUs (Intel Xeon)."]}}